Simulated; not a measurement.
{"formula": "Na5Eu4Si4O16F", "space_group": "I-4", "property": "lattice thermal conductivity", "of": {"temperature_K": 600}, "method": {"name": "the phonons' Boltzmann equation with three-phonon, four-phonon and isotope scattering but none by spins, and wave-like tunnelling between branches, on forces from r²SCAN", "program": "The DFT code, phono3py 4.13 and FourPhonon 1.3, with our own scripts for the force constants", "known_error": "In our tests near 300 K, some in PBEsol, crystals that were too anharmonic for this method or had imaginary modes came out at 0.3 to 4 times the measured value."}, "notes": ["The crystal is taken as perfectly ordered, and any mixing of its elements on one kind of site, as in a solid solution, would usually lower the conductivity, and greatly if their masses differ widely.", "The forces are those of the ferromagnetic state that was calculated, at 0 K. Heat that the spins carry is left out, and so is their scattering of phonons. That scattering would lower the lattice's part, above all where the spins are disordered. In our test at 300 K, MnF₂, MnO and MnTe, and NiO and Fe₂O₃ with a U, came out at 0.7 to 1.4 times their measured conductivities, but Cr₂O₃ at 3.4 times.", "An element's sites are numbered in the order in which the structure lists them.", "Wavevectors q are in the reciprocal axes of the conventional cell.", "The remaining notes are on the crystal's structure and ground state.", "r²SCAN puts Eu's filled 4f levels too high, which narrows the gap of a compound of divalent Eu or closes it, and its volume can be 5% too small. It also binds trivalent Eu too weakly, by about 0.6 eV for each Eu atom beyond its usual error, in our test against measurement.", "Beside the open 4f shell of trivalent Ce, Eu or Yb, the gap in r²SCAN usually opens at the 4f levels, and was 4 to 8 times too narrow in our tests on five oxides.", "r²SCAN can choose the wrong magnetic order, or give one to a crystal that really has none."], "caution": "Some of these results are doubtful; see the notes after them.", "structure": {"cell": {"a": 11.755, "c": 5.463}, "sites": [["Na", "2a", 0, 0, 0], ["Na", "8g", 0.0883, 0.3932, 0.4879], ["Eu", "8g", 0.1166, 0.817, 0.4741], ["Si", "8g", 0.1019, 0.2483, 0.9887], ["O", "8g", 0.0325, 0.2083, 0.7458], ["O", "8g", 0.0491, 0.1889, 0.2312], ["O", "8g", 0.1066, 0.3863, 0.0168], ["O", "8g", 0.2045, 0.7677, 0.0659], ["F", "2b", 0, 0, 0.5]], "relaxed_in": "r²SCAN", "starting_structure": "a calculated one from the Materials Project"}, "values": {"conductivity_W_per_m_K": null}, "ground_state": {"method": "r²SCAN", "program": "dft", "energy_above_hull_meV_per_atom": 0, "magnetic_order": "ferromagnetic", "kind_of_order_is_decided_in_this_method": false}, "notes_on_the_results": {"notes": ["The conductivity isn't settled, since the calculation gives its phonons a mean width of 14.1% of their frequencies, which is too wide for the method, whose limit is 8%. That width may be the method's error, since the crystal has stiff bonds, with phonons up to 1018 cm⁻¹, and where such bonds swing, as in a molecular ion, this method can overstate four-phonon scattering. Without four-phonon scattering, whose calculated rates are unsure once they are so high, the mean width would be 6.3%. The fitted force constants give no imaginary phonon.", "The solution itself came to 0.82 W/(m K), as a mean over directions. That and the figures below may be far off, and count as no values. In our tests, crystals that were too anharmonic mostly came out at 0.4 to 0.9 times their measured conductivities, but CuI at 4 times. The force constants were fitted to the forces in 70 randomly displaced supercells, with Born charges found by perturbation theory with PBEsol+U, on the crystal as relaxed in that, with a U of 8.8 eV on Eu.", "By direction, the solution came to 0.80 W/(m K) in the plane of a and b, and 0.87 along c.", "The heat capacity is 3.00 MJ/(m³ K). In displacements as large as classical thermal motion's, the cubic forces are 22% of the harmonic ones. The strongest bonds set that figure, which says little of a loosely held atom. Over all the modes, most of which carry little heat, the phonons' widths are on average 14.1% of their frequencies, and would be 6.3% without four-phonon scattering. Four-phonon collisions make 40% of the scattering of those that carry the heat.", "Half of the heat is carried by phonons below 52 cm⁻¹, and nine tenths below 371, in a spectrum that reaches 1018 and whose widest gap runs from 554 to 836. Half is carried by free paths of over 1.5 nm, in modes that hold 0.53% of the heat capacity. Half is carried by phonons that are faster than 2.3 km/s, and half by those that live longer than 0.53 ps. These medians follow whichever modes still carry the heat, so more scattering can raise them.", "By frequency, in steps of 100 cm⁻¹ from zero, the shares of the heat are 64, 10, 13, 5, 3 and 3%, with 4% above 600. By branch, counted from the lowest at each wavevector, the first 6 carry 18, 29, 13, 1, 1 and 1%, and the other 84 together 38%.", "These are the 8 modes with the largest shares of the heat on this mesh of 162 wavevectors, each with its number of equivalent wavevectors, its frequency, speed and lifetime, and their joint share: branch 2 at q = (1/3, 0, 0), ×4, 30 cm⁻¹, 2.9 km/s, 4.1 ps, 10.4%; branch 3 at q = (1/3, 0, 0), ×4, 51 cm⁻¹, 4.9 km/s, 1.0 ps, 7.4%; branch 1 at q = (1/3, 0, 0), ×4, 27 cm⁻¹, 2.8 km/s, 2.0 ps, 4.5%; branch 2 at q = (1/3, 0, 1/9), ×8, 36 cm⁻¹, 2.8 km/s, 1.1 ps, 4.0%; branch 2 at q = (0, 0, 1/9), ×2, 22 cm⁻¹, 3.2 km/s, 3.9 ps, 3.6%; branch 1 at q = (0, 0, 1/9), ×2, 22 cm⁻¹, 3.2 km/s, 3.9 ps, 3.6%; branch 3 at q = (1/3, 0, 1/9), ×8, 64 cm⁻¹, 4.5 km/s, 0.34 ps, 3.2%; branch 1 at q = (1/3, 0, 1/9), ×8, 33 cm⁻¹, 2.6 km/s, 0.96 ps, 2.9%. The modes nearest Γ also stand for the longer waves that the mesh misses, so their shares, and those of the lowest frequencies, depend on the mesh. The four-phonon rates are sampled at random, so the lifetime and share of a mode that is scattered mostly that way can be far off.", "It would be 24% higher without four-phonon scattering, the same with one isotope of each element, and the same by relaxation times, which treat every collision as resisting the flow. Tunnelling between modes gives 77% of it, or 0.63 W/(m K), which is left out of the shares of the heat above. Our own correction for the longest sound waves, which phono3py's mesh samples poorly, gives 4% of the conductivity. In grains of 100 nm, whose walls scatter every phonon, it is 0.82 W/(m K), or 100% as much. That includes 0.63 W/(m K) of tunnelling, which was calculated again with the walls' scattering added to the modes' widths. Of the heat in those grains, tunnelling aside, half is carried below 56 cm⁻¹ and nine tenths below 381, and the lowest three branches carry 57%. With tunnelling, the conductivity within such a grain is 0.80 W/(m K) along a, 0.80 along b and 0.86 along c. Tunnelling isn't calculated again for the mean values without four-phonon scattering and with one isotope of each element, but is held at 0.63 W/(m K).", "By the fitted force constants, the lowest optical mode at Γ is 66 cm⁻¹, moving the atoms mostly along c, with 75% of its kinetic energy on Na (72% on Na1) and 11% on O; and the lowest mode of the waves that double the cell, at q = (1/2, 1/2, 0), is 46 cm⁻¹, moving the atoms mostly perpendicular to c, with 56% of its kinetic energy on Eu and 26% on O (11% on O1). A mode can be low because its atoms are heavy, so these shares needn't show which atom is held most loosely.", "At 600 K its phonons are strongly damped. Heat then also shifts their frequencies, which is left out, and can change the value by a third or more. The widths and the four-phonon share may be too high, and the conductivity too low, since the crystal has stiff bonds, with phonons up to 1018 cm⁻¹, and where such bonds swing, as in a molecular ion, this method can overstate four-phonon scattering.", "A separate calculation of its harmonic spectrum, by frozen waves, found no imaginary mode at its own wavevectors.", "The remaining notes are on the crystal's structure and ground state.", "Its Eu has a moment of about 6 μB, which marks it as trivalent, or nearly so. The real trivalent ion has no moment in its ground state, since its orbital moment, which is left out here, cancels its spin. r²SCAN also puts its one empty majority-spin 4f level at or just above the Fermi level, which closes any real gap or makes it far too narrow.", "The magnetic order is undecided, since the lowest states are too close to rank with confidence.", "The gap depends on the order: in r²SCAN and on the same k-points, another state, with opposed spins and no net moment, has a gap that is 0.09 eV wider."]}, "run_times": {"this_property": ["Drawing of randomly displaced supercells: 3 s on 4 vCPUs (Intel Xeon).", "r²SCAN single point, 74 runs (spin-polarised): from 42 s (90 atoms, 4 k-points) to 12 min (150 atoms, 2×2×2 k-mesh) on 16 vCPUs, summing to 2.8 h.", "PBEsol+U single point, 2 runs (30 atoms, 24 k-points, spin-polarised): 61 to 84 s each on 4 vCPUs (Intel Xeon).", "PBEsol+U single point (30 atoms, 160 k-points, spin-polarised): 73 s on 16 vCPUs (Intel Xeon).", "PBEsol+U search for the lowest filling of the orbitals (30 atoms, 3×3×3 k-mesh, spin-polarised, light settings): 3.0 min on 16 vCPUs (Intel Xeon).", "PBEsol+U relaxation (30 atoms, 24 k-points, spin-polarised, 6 steps): 31 s on 16 vCPUs (Intel Xeon).", "PBEsol+U single point with band energies, 2 runs (30 atoms, 160 k-points, spin-polarised): 59 s (bands at 37 k-points) and 68 s (bands at 10 k-points) on 16 vCPUs (Intel Xeon).", "PBEsol+U DFPT permittivity and Born charges with their ground state (30 atoms, 45 k-points, spin-polarised): 23 min on 16 vCPUs (Intel Xeon).", "phono3py and FourPhonon, phonon Boltzmann transport with three-phonon scattering and randomly sampled four-phonon processes, after a fit of force constants to given forces (30 atoms, 162 three-phonon q-points): 7.1 min on 16 vCPUs (AMD EPYC).", "Together these used 55 vCPU-hours."]}}